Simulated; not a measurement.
{"formula": "Ti5WAl2", "space_group": "I4/mmm", "property": "a calculation that gave no result", "of": {"calculation": "magnetocrystalline anisotropy", "settings": {"functional": "r2SCAN", "self-consistent": false}}, "method": {"name": "magnetocrystalline anisotropy, for the crystal as relaxed in r²SCAN", "program": "dft"}, "notes": ["The remaining notes are on the crystal's structure and ground state.", "r²SCAN can give a metal moments that are too large, or that the real one lacks, and can choose the wrong order."], "caution": "The crystal's structure or ground state is in some doubt; see the notes after the results.", "structure": {"cell": {"a": 4.625, "c": 12.299}, "sites": [["Ti", "2a", 0, 0, 0], ["Ti", "8g", 0, 0.5, 0.1206], ["W", "2b", 0, 0, 0.5], ["Al", "4e", 0, 0, 0.2519]], "relaxed_in": "r²SCAN", "starting_structure": "a calculated one from the Alexandria database"}, "ground_state": {"method": "r²SCAN", "program": "dft", "energy_above_hull_meV_per_atom": 36, "magnetic_order": "antiferromagnetic"}, "notes_on_the_results": {"notes": ["The anisotropy is not settled, since the spins' response to spin–orbit coupling could not be solved.", "The remaining notes are on the crystal's structure and ground state.", "In its magnetic order, a distortion strains the crystal by up to 0.2%, which is averaged out in the structure that is given."]}, "run_times": {"this_calculation": ["r²SCAN single point with force-theorem magnetic anisotropy, stopped by an error (16 atoms, 162 k-points, spin-polarised): 36 s on 16 vCPUs (AMD EPYC)."]}}